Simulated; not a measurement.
{"formula": "Mg30MnFeO32", "space_group": "Pmmm", "property": "lattice thermal conductivity", "of": {"temperature_K": 300}, "method": {"name": "the phonons' Boltzmann equation with three-phonon, four-phonon and isotope scattering but none by spins, and wave-like tunnelling between branches, on forces from r²SCAN+U", "program": "The DFT code, phono3py 4.13 and FourPhonon 1.3, with our own scripts for the force constants", "known_error": "In our test of r²SCAN near 300 K on 44 crystals that are bonded in three dimensions, it lay typically 13% above single crystals' measured values and 50% above polycrystals', and one in ten was off by a factor of 2. None of those was a metal or a magnet, or held hydrogen."}, "notes": ["The conductivity is a mean over directions, for the perfect lattice as it is at 0 K, whether or not that survives to this temperature.", "The force constants were fitted to the forces in 36 randomly displaced supercells, with Born charges found by perturbation theory with PBEsol+U, on the crystal as relaxed in that, with a U of 3.5 eV on Fe and 3.9 eV on Mn.", "The forces are those of the ferrimagnetic state that was calculated, at 0 K. Heat that the spins carry is left out, and so is their scattering of phonons. That scattering would lower the lattice's part, above all where the spins are disordered. In our test at 300 K, MnF₂, MnO and MnTe, and NiO and Fe₂O₃ with a U, came out at 0.7 to 1.4 times their measured conductivities, but Cr₂O₃ at 3.4 times.", "The strongest bonds set the cubic forces' share, which says little of a loosely held atom.", "The carriers' medians are weighted by the heat that each mode carries, and that of the free path needn't be the product of the other two. These medians follow whichever modes still carry the heat, so more scattering can raise them.", "Branches are counted from the lowest at each wavevector.", "The phonons' mesh has 125 wavevectors, and a listed mode's share of the heat is that of all its equivalent wavevectors together. The modes nearest Γ also stand for the longer waves that the mesh misses, so their shares, and those of the lowest frequencies, depend on the mesh.", "Tunnelling between branches is in the conductivity, and is left out of the shares of the heat and of the medians.", "This cell is nearly made up of copies of a smaller one, whose branches it folds together, so tunnelling's share isn't settled. In our test, on structures that a learned potential relaxed and with its forces, practically pure MgO, Si and AlN in cells of 16 to 64 atoms got 11 to 25% less conductivity than in their own cells, and up to 22% of it counted as tunnelling, against under 1%.", "The crystal is taken as perfectly ordered, and any mixing of its elements on one kind of site, as in a solid solution, would usually lower the conductivity, and greatly if their masses differ widely.", "An element's sites are numbered in the order in which the structure lists them.", "The heat capacity and the diffusivity too are the vibrations' alone.", "Wavevectors q are in the reciprocal axes of the conventional cell.", "The remaining notes are on the crystal's structure and ground state.", "In our tests on oxides, the gap in r²SCAN with a U missed measured ones by 0.5 eV on average, and was about as often too wide as too narrow.", "r²SCAN+U can choose the wrong magnetic order, or give one to a crystal that really has none.", "With a U, an order of the d orbitals can distort a crystal far more than it really does."], "caution": "Some of these results are doubtful; see the notes after them.", "structure": {"cell": {"a": 8.421, "b": 8.446, "c": 8.446}, "sites": [["Mg", "1a", 0, 0, 0], ["Mg", "1b", 0.5, 0, 0], ["Mg", "1c", 0, 0, 0.5], ["Mg", "1e", 0, 0.5, 0], ["Mg", "1f", 0.5, 0.5, 0], ["Mg", "1h", 0.5, 0.5, 0.5], ["Mg", "4u", 0, 0.2502, 0.2501], ["Mg", "4v", 0.5, 0.251, 0.249], ["Mg", "4w", 0.2488, 0, 0.2488], ["Mg", "4x", 0.2499, 0.5, 0.2486], ["Mg", "4y", 0.2497, 0.2499, 0], ["Mg", "4z", 0.249, 0.2496, 0.5], ["Mn", "1d", 0.5, 0, 0.5], ["Fe", "1g", 0, 0.5, 0.5], ["O", "2i", 0.2495, 0, 0], ["O", "2j", 0.2445, 0, 0.5], ["O", "2k", 0.2508, 0.5, 0], ["O", "2l", 0.2493, 0.5, 0.5], ["O", "2m", 0, 0.2494, 0], ["O", "2n", 0, 0.244, 0.5], ["O", "2o", 0.5, 0.2509, 0], ["O", "2p", 0.5, 0.2571, 0.5], ["O", "2q", 0, 0, 0.2483], ["O", "2r", 0, 0.5, 0.2431], ["O", "2s", 0.5, 0, 0.2434], ["O", "2t", 0.5, 0.5, 0.2496], ["O", "8A", 0.2502, 0.2501, 0.2505]], "relaxed_in": "r²SCAN+U (U = 1.7 eV on Mn and 2.5 eV on Fe)", "starting_structure": "a calculated one from the Materials Project"}, "values": {"conductivity_W_per_m_K": 27, "conductivity_by_axis_W_per_m_K": {"a": 28, "b": 27, "c": 26}, "isotopically_pure_conductivity_W_per_m_K": 28, "conductivity_in_100_nm_grains_W_per_m_K": 12, "conductivity_by_axis_within_one_100_nm_grain_W_per_m_K": {"a": 13, "b": 12, "c": 12}, "frequency_below_which_heat_is_carried_in_100_nm_grains_cm-1": {"50%": 156, "90%": 385}, "percent_of_heat_by_the_lowest_three_branches_in_100_nm_grains": 43, "lattice_thermal_diffusivity_mm2_per_s": 8.2, "isochoric_heat_capacity_MJ_per_m3_K": 3.29, "heat_carriers": {"median_free_path_nm": 200, "median_speed_km_per_s": 6.1, "median_lifetime_ps": 35, "percent_of_heat_capacity_that_carries_half_the_heat": 0.2}, "frequency_below_which_heat_is_carried_cm-1": {"50%": 75, "90%": 309}, "percent_of_heat_by_frequency_cm-1": {"0 to 50": 26, "50 to 100": 30, "100 to 150": 22, "150 to 200": 5, "200 to 250": 3, "250 to 300": 3, "300 to 350": 5, "350 to 400": 2, "over 400": 4}, "percent_of_heat_by_branch": {"1": 22, "2": 43, "3": 9, "4": 4, "5": 3, "6": 1, "7 to 192": 19}, "modes_that_carry_the_most_heat": [{"branch": 2, "at": "q = (1/5, 0, 0)", "equivalent_wavevectors": 2, "frequency_cm-1": 50, "speed_km_per_s": 6.2, "lifetime_ps": 170, "percent_of_heat": 5.6}, {"branch": 1, "at": "q = (0, 1/5, 0)", "equivalent_wavevectors": 2, "frequency_cm-1": 49, "speed_km_per_s": 6.1, "lifetime_ps": 180, "percent_of_heat": 5.5}, {"branch": 2, "at": "q = (0, 1/5, 0)", "equivalent_wavevectors": 2, "frequency_cm-1": 50, "speed_km_per_s": 6.2, "lifetime_ps": 170, "percent_of_heat": 5.3}, {"branch": 2, "at": "q = (1/5, 1/5, 0)", "equivalent_wavevectors": 4, "frequency_cm-1": 70, "speed_km_per_s": 6.2, "lifetime_ps": 95, "percent_of_heat": 5.2}, {"branch": 1, "at": "q = (0, 0, 1/5)", "equivalent_wavevectors": 2, "frequency_cm-1": 50, "speed_km_per_s": 6.2, "lifetime_ps": 160, "percent_of_heat": 5.0}, {"branch": 2, "at": "q = (0, 0, 1/5)", "equivalent_wavevectors": 2, "frequency_cm-1": 50, "speed_km_per_s": 6.2, "lifetime_ps": 160, "percent_of_heat": 5.0}, {"branch": 1, "at": "q = (1/5, 0, 0)", "equivalent_wavevectors": 2, "frequency_cm-1": 49, "speed_km_per_s": 6.1, "lifetime_ps": 160, "percent_of_heat": 5.0}, {"branch": 2, "at": "q = (0, 1/5, 1/5)", "equivalent_wavevectors": 4, "frequency_cm-1": 70, "speed_km_per_s": 6.2, "lifetime_ps": 88, "percent_of_heat": 4.8}], "heat_capacity_weighted_anharmonic_linewidth_percent_of_frequency": 0.86, "cubic_forces_at_classical_thermal_displacements_percent_of_harmonic": 12, "four_phonon_percent_of_heat_carrying_phonons_scattering": 4, "tunnelling_percent_of_conductivity": null}, "ground_state": {"method": "r²SCAN+U", "program": "dft", "energy_above_hull_meV_per_atom": 7, "magnetic_order": "ferrimagnetic", "kind_of_order_is_decided_in_this_method": false}, "notes_on_the_results": {"notes": ["Those differ slightly, which adds to the error of any difference between the runs, and can by itself fail a check.", "The conductivity would be 4% higher without four-phonon scattering, and unchanged in the relaxation-time approximation.", "Our own correction for the longest sound waves, which phono3py's mesh samples poorly, gives 20% of the conductivity.", "The grains' walls are taken to scatter every phonon. The conductivity in grains includes 2.6 W/(m K) of tunnelling, which was calculated again with the walls' scattering added to the modes' widths. The values by axis within one grain include tunnelling.", "Tunnelling isn't calculated again for the mean values without four-phonon scattering and with one isotope of each element, but is held at 2.6 W/(m K).", "By the fitted force constants, the lowest optical mode at Γ is 178 cm⁻¹, moving the atoms mostly along c, with 42% of its kinetic energy on Mn, 27% on Fe, 18% on Mg and 12% on O; and the lowest mode of the waves that double the cell, at q = (0, 1/2, 0), is 116 cm⁻¹, moving the atoms mostly along a, with 52% of its kinetic energy on Mg (14% on Mg9), 34% on O and 14% on Mn. A mode can be low because its atoms are heavy, so these shares needn't show which atom is held most loosely.", "A separate calculation of its harmonic spectrum, by frozen waves, found no imaginary mode at its own wavevectors.", "The remaining notes are on the crystal's structure and ground state.", "The crystal's structure is within 0.1 Å of space group P4/mmm.", "The crystal's relaxation began in space group P4/mmm with 64 atoms in the primitive cell, and didn't keep that symmetry.", "The lowest calculated mixture of competing phases rests on the fitted energy of Fe, with which that metal's compounds are usually off by 0.1 eV for each of its atoms, and seldom by over 0.3. Alloys and other metal-rich compounds of Fe are left out in r²SCAN+U, and one of them might lower the mixture.", "The magnetic order is undecided, since the lowest states are too close to rank with confidence."]}, "run_times": {"this_property": ["Drawing of randomly displaced supercells: 9 s on 4 vCPUs (AMD EPYC).", "r²SCAN+U single point, with its SCF unconverged (320 atoms, 1 k-point, spin-polarised): 43 min on 16 vCPUs (Intel Xeon).", "r²SCAN+U single point (320 atoms, 1 k-point, spin-polarised): 50 min on 32 vCPUs (Intel Xeon).", "r²SCAN+U single point, 39 runs (spin-polarised): from 80 s (192 atoms, 1 k-point) to 41 min (320 atoms, 4 k-points) on 16 vCPUs (Intel Xeon), summing to 5.2 h.", "PBEsol+U single point, 2 runs (64 atoms, 3×3×3 k-mesh, spin-polarised): 12 to 16 s each on 16 vCPUs.", "PBEsol+U search for the lowest filling of the orbitals (64 atoms, 4 k-points, spin-polarised, light settings): 98 s on 16 vCPUs (Intel Xeon).", "PBEsol+U relaxation, 2 runs (64 atoms, spin-polarised): 87 s (3×3×3 k-mesh, 6 steps) and 2.0 min (96 k-points, 2 steps) on 16 vCPUs (Intel Xeon).", "PBEsol+U single point with band energies, 2 runs (64 atoms, 96 k-points, spin-polarised): 76 s (bands at 42 k-points) and 96 s (bands at 12 k-points) on 16 vCPUs (Intel Xeon).", "PBEsol+U DFPT permittivity and Born charges with their ground state (64 atoms, 36 k-points, further k-points of its own for the field's response, spin-polarised): 21 min on 16 vCPUs (Intel Xeon).", "phono3py and FourPhonon, phonon Boltzmann transport with three-phonon scattering and randomly sampled four-phonon processes, after a fit of force constants to given forces (64 atoms, 125 three-phonon q-points): 30 min on 16 vCPUs (AMD EPYC).", "Together these used 138 vCPU-hours."]}}